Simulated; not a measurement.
{"formula": "Zr6VIr5", "space_group": "Cmmm", "property": "Mössbauer parameters", "of": {"nucleus": "193Ir"}, "method": {"name": "r²SCAN", "program": "dft", "known_error": "These runs use the DFT code's usual PAW data, as the ground state did."}, "notes": ["The hyperfine field rests on the calculated magnetic order, leaves out its orbital and dipolar parts, which can be as large, and isn't given as a value. It has hardly been tested at this nucleus, and may be several times off.", "Spin–orbit coupling is left out, which can move the gradients at and beside Ir. In our tests it moved some heavy elements' by next to nothing, and Bi's in Bi₂Se₃ by over half.", "The gradients are those of the magnetic state, whose order, uneven filling of the orbitals or slight distortion can give a site a gradient or an asymmetry that the structure's symmetry forbids."], "caution": "The crystal's structure or ground state is in some doubt; see the notes after the results.", "values": {"sites": {"Ir1": {"isomer_shift_mm_per_s": 1.52, "quadrupole_splitting_mm_per_s": -2.67, "Vzz_1e21_V_per_m2": -17.3, "asymmetry": 0.07, "Vzz_axis": "along c", "contact_hyperfine_field_T": null}, "Ir2": {"isomer_shift_mm_per_s": 1.68, "quadrupole_splitting_mm_per_s": 1.52, "Vzz_1e21_V_per_m2": 9.88, "asymmetry": 0.02, "Vzz_axis": "along c", "contact_hyperfine_field_T": null}, "Ir3": {"isomer_shift_mm_per_s": 1.61, "quadrupole_splitting_mm_per_s": null, "contact_hyperfine_field_T": null}}, "mean_isomer_shift_mm_per_s": 1.62}, "structure": {"cell": {"a": 4.601, "b": 13.806, "c": 6.702}, "sites": [["Zr", "4k", 0, 0, 0.2489], ["Zr", "8n", 0, 0.3338, 0.2497], ["V", "2b", 0.5, 0, 0], ["Ir", "2c", 0.5, 0, 0.5], ["Ir", "4i", 0, 0.1663, 0], ["Ir", "4j", 0, 0.1686, 0.5]], "relaxed_in": "r²SCAN", "starting_structure": "a guess, made by putting other elements into a known structure and scaling its cell"}, "ground_state": {"method": "r²SCAN", "program": "dft", "energy_above_hull_meV_per_atom": 105, "magnetic_order": "antiferromagnetic"}, "notes_on_the_results": {"notes": ["The parameters are for atoms at rest. Velocities are for the γ ray of 73 keV. The splitting has the sign of eQVzz, for the ground level's tabulated quadrupole moment Q of +751 mb (Stone, IAEA, INDC(NDS)-0833, 2021). A site's number counts its element's sites in the structure's order.", "At Ir1 the calculation gives a contact hyperfine field of size 7.1 T.", "At Ir2 the calculation gives a contact hyperfine field of size 1.3 T.", "At Ir3 the quadrupole splitting comes out as 0.28 mm/s in size. That isn't given as a value, since a coarser mesh of k-points changes it by 0.13 mm/s.", "At Ir3 the calculation gives a contact hyperfine field of size 8.2 T.", "By Löwdin's projections in the DFT code, Ir1's d orbitals hold 8.00 electrons, and dxy + dx²−y² − (dxz + dyz)/2 − dz² is +0.07, with z along the axis of Vzz; Ir2's d orbitals hold 7.98 electrons, and dxy + dx²−y² − (dxz + dyz)/2 − dz² is −0.11, with z along the axis of Vzz. These counts move charge from anions to cations, so they compare only between sites with like neighbours, and to about 0.03 electron. A positive imbalance makes Vzz more positive, but uneven p orbitals, which aren't counted, often outweigh it.", "The isomer shift is against Ir metal, from the density at the nucleus by a straight line that is fitted to the measured shifts of 7 sites. So few sites make the known error itself unsure, and five of them are complex ions, which we calculated in salts of our own choice.", "The remaining notes are on the crystal's structure and ground state.", "DFT often gives a metal weak moments that the real one lacks, so this one's may not be real."]}, "run_times": {"this_property": ["r²SCAN single point with electric field gradients (24 atoms, 448 k-points, spin-polarised): 2.9 min on 16 vCPUs (Intel Xeon).", "r²SCAN single point with electric field gradients on a coarser k-mesh as a check (24 atoms, 216 k-points, spin-polarised): 2.8 min on 16 vCPUs (Intel Xeon).", "r²SCAN single point (24 atoms, 216 k-points, spin-polarised): 1.8 min on 16 vCPUs (Intel Xeon).", "Together these used 2.0 vCPU-hours."]}}